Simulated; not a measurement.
{"subject": "A step of wet etching: the Si–O bond of Si(OH)₂F–OSiH₃, attacked in water by water, with 1 further water molecule", "context": "The cluster is a free molecule that stands for one site of SiO₂, with no lattice to hold it. The etchant is met in rinses and every aqueous bath. Clusters and etchants are crossed systematically, so this needn't be a workable etch, and one step's rate isn't a film's etch rate.", "cluster_smiles": "O[Si:1](O)(F)[O:2][SiH3]", "etchant_smiles": "[OH2:3]", "numbered_atoms": "1 is the centre, 2 leaves it, and 3 or an atom like it attacks. Protons on N, O, S and halogens are free to move, so the names are of the starting forms.", "total_charge": 0, "method": {"search": "A learned potential (OrbMol-v2), with a correction for the solvent that we fitted to DFT, searched at random for the complexes, intermediates and saddles, with protons passing directly or by way of the other molecules. It kept only paths on which the named etchant breaks the named bond, though a water may bind the centre too, and which leave the cluster's other bonds whole. So an attack by another of the molecules, on another bond or on a capping group may be faster. Most of that search ran on a quicker network that we taught to copy the potential, which then refined the lowest. All structures are closed shells, so no path by way of radicals, or of the solid's own electrons and holes, was searched.", "structures_and_vibrations": "B3LYP-D4 in PySCF, in a C-PCM continuum of water with SMD's radii (but at least 2 Å for metals), then converged the lowest candidates, followed each saddle downhill to both its ends by relaxations in short steps, and gave the vibrations, by differences of its forces. Its basis is def2-SVP on H to F, and def2-TZVP on heavier atoms without the main groups' f functions, with diffuse functions on N, chalcogens and halogens. Every structure, vibration and energy here is from DFT or beyond. ", "energies": "Final energies are single points by PySCF, in the def2-TZVPD basis with density fitting, in SMD's continuum of water at 25 °C, with SMD18's radii for Br and I and at least 2 Å for each metal. Elements past Kr have def2's scalar-relativistic core potentials, and there is no other relativity, no spin–orbit coupling and no counterpoise correction. The second continuum is C-PCM, with 1.2 times the van der Waals radii (1.32 Å for H, and at least 2.4 Å for metals) and no surface tensions. The values in a vacuum are on the same structures. There most ions with two or more negative charges don't bind their last electrons, which only the basis holds in. CCSD(T) is a composite estimate of its basis limit in a vacuum, with ωB97M-V's solvation energy added: Hartree–Fock in quadruple zeta, MP2's correlation extrapolated from triple and quadruple zeta (both by PySCF), and Psi4's DLPNO-CCSD(T) less its local MP2 in triple zeta, with its normal cut-offs, but for a tight one on pairs and looser ones on triples. The bases are jun-cc-pV(n+d)Z for H, B to F and Al to Cl, cc-pwCVnZ for the d block, and aug-cc-pwCVnZ less its highest diffuse shell for the heavier p block, with core potentials from Cu on. The d block's outer cores and the heavier p block's d shells are correlated, and other cores are frozen. On 14 small reactions of ours, the local approximation was 0.014 eV (0.6% of their mean size) from canonical CCSD(T) on average, and at most 0.04 eV (3%), and bound every complex a little too weakly.", "charges_and_bond_orders": "Charges, Wiberg's bond orders (both in intrinsic atomic orbitals) and frontier levels are ωB97M-V's in SMD. Atoms are numbered by their lines in that point's own structure, and angles are in degrees.", "free_energies": "A free energy adds to each method's energy the zero-point and thermal terms of a rigid rotor and harmonic oscillator, with Grimme's free-rotor entropy for soft modes, at 1 mol/L. Each state is the lowest arrangement that was found for it, with no symmetry number or entropy of conformers, so values are for one bond. Changes of conformer and of hydrogen bonds, the moves of protons away from an intermediate's centre or within the reactants' and products' complexes, and a metal's uptake of water are all taken to be fast.", "barriers_and_rates": "The barrier is the largest rise in free energy along the path, from the separate reactants, their complex, or any intermediate that is reached before that rise's top. B3LYP-D4, with estimated thermal terms, judges which minima off the path are so reached. But where such a minimum seemed deep enough to raise the barrier, and its way in lay within about 30 kJ/mol of that top, ωB97M-V at 25 °C settles it for all methods. Every method's barrier is along the path that is lowest by ωB97M-V, which needn't be its own lowest. Rates are Eyring's, with no tunnelling or recrossing. The continuum is that of pure water at 25 °C at every temperature, which is a rough stand-in for a hot or concentrated bath, and its own entropy is counted in the energy. Bringing molecules together costs a gas's entropy here, so a barrier from the separate reactants probably grows too fast with temperature, by roughly 15 kJ/mol in 100 K, and these rates give no reliable activation energy."}, "known_errors": "These calculations missed their check against measurements, in every method. On 31 measured rates of molecules in water, ωB97M-V's barriers are 13 kJ/mol (17%) off on average, which is over a hundredfold in rate. It orders 49 of 53 clearly different pairs of molecules' rates rightly, but its differences are about as far off as the measured ones are large. Against 19 etch rates of Si, Ge and their compounds, each taken as one site's barrier, it's 27 kJ/mol (30%) off, and orders only 16 of 21 clear pairs rightly, so it doesn't predict selectivities. Its 22 activation energies are 30 kJ/mol (51%) too low on average. No molecule tested an oxidation, fluoride's attack on Si, or any bond of Si or Ge but Si–O, and nothing tested HfO₂, ZrO₂, a low-k film or any III–V compound but AlN. For Si–O bonds, ωB97M-V's barriers are 13 kJ/mol (19%) too high on average for four methylsiloxanes with H₃O⁺ and OH⁻, but 30 (30%) too low against six etch rates of silica. In our own tests, three new searches in place of the one, with an earlier and less thorough way of following them up, moved 102 barriers by 4 kJ/mol (6%) on average, 13 of them by over 10, and by at most 26. Converging and vibrating the structures again in a triple-zeta basis on every atom moved 21 smaller cases' barriers by 1.2 kJ/mol (1.4%) on average, and by at most 4. The forces leave out the grid's response. Adding it, on a finer grid, moved 34 structures' free energies by 0.3 kJ/mol on average (0.4% of a typical barrier), and by at most 3.", "separate_reactants": {"about": "The zero of every level is the cluster alone at 1 mol/L, and the etchant together with its waters at 27.7 mol/L, which is pure water's 55.3 shared among such clusters, each in the continuum.", "cluster": {"centre": "Si2", "centre's_charge": 2.03, "centre's_neighbours": [{"atoms": "Si2–O5", "group": "O(Si), which leaves", "length_ang": 1.601, "bond_order": 0.75, "charge": -1.02, "hydrogen_bonds_accepted": 0}, {"atoms": "Si2–O1", "group": "OH", "length_ang": 1.622, "bond_order": 0.77, "charge": -0.91, "hydrogen_bonds_accepted": 0, "angle_from_the_leaving_atom": 113}, {"atoms": "Si2–O3", "group": "OH", "length_ang": 1.62, "bond_order": 0.77, "charge": -0.91, "hydrogen_bonds_accepted": 0, "angle_from_the_leaving_atom": 109}, {"atoms": "Si2–F4", "group": "F", "length_ang": 1.611, "bond_order": 0.62, "charge": -0.59, "hydrogen_bonds_accepted": 0, "angle_from_the_leaving_atom": 107}], "highest_filled_eV": -11.373, "lowest_empty_eV": 0.613, "imaginary_modes_counted_as_real_per_cm": ["38i"]}, "etchant_with_its_waters": {"molecules": "2 H₂O", "highest_filled_eV": -11.431}}, "mechanism": "associative: the centre takes a new group, and the bond breaks afterwards", "lowest_path_found": [{"point": "the reactants' complex", "molecules": "Si₂H₅O₃F + 2 H₂O", "free_energy_at_25_C_kJ_per_mol": {"ωB97M-V": 8.4, "PBE0-D3(BJ)": 3.8, "r²SCAN-D4": 2.5, "LC-ωPBE-D3(BJ)": 10.5, "CCSD(T)": 10.0, "ωB97M-V in C-PCM": 7.3}, "energy_without_thermal_terms_by_ωB97M-V_kJ_per_mol": -38.1, "centre": "Si2", "centre's_charge": 2.0, "centre's_neighbours": [{"atoms": "Si2–O5", "group": "O(Si), which leaves", "length_ang": 1.609, "bond_order": 0.74, "charge": -1.02, "hydrogen_bonds_accepted": 0}, {"atoms": "Si2–O1", "group": "OH", "length_ang": 1.619, "bond_order": 0.79, "charge": -0.94, "hydrogen_bonds_accepted": 0, "angle_from_the_leaving_atom": 110}, {"atoms": "Si2–O3", "group": "OH", "length_ang": 1.617, "bond_order": 0.79, "charge": -0.94, "hydrogen_bonds_accepted": 0, "angle_from_the_leaving_atom": 110}, {"atoms": "Si2–F4", "group": "F", "length_ang": 1.617, "bond_order": 0.61, "charge": -0.59, "hydrogen_bonds_accepted": 0, "angle_from_the_leaving_atom": 105}], "imaginary_modes_counted_as_real_per_cm": ["16i"]}, {"point": "saddle 1", "what": "Between the two ends of its descents, Si2–O7 forms.", "unstable_mode_per_cm": "140i", "that_mode_mostly_changes": ["Si2–O7"], "free_energy_at_25_C_kJ_per_mol": {"ωB97M-V": 37.9, "PBE0-D3(BJ)": 42.6, "r²SCAN-D4": 37.2, "LC-ωPBE-D3(BJ)": 43.1, "CCSD(T)": 44.9, "ωB97M-V in C-PCM": 37.8}, "energy_without_thermal_terms_by_ωB97M-V_kJ_per_mol": -9.6, "centre": "Si2", "centre's_charge": 1.97, "centre's_neighbours": [{"atoms": "Si2–O5", "group": "O(Si), which leaves", "length_ang": 1.622, "bond_order": 0.72, "charge": -1.02, "hydrogen_bonds_accepted": 0}, {"atoms": "Si2–O1", "group": "OH", "length_ang": 1.642, "bond_order": 0.74, "charge": -0.91, "hydrogen_bonds_accepted": 0, "angle_from_the_leaving_atom": 116}, {"atoms": "Si2–O3", "group": "OH", "length_ang": 1.642, "bond_order": 0.74, "charge": -0.91, "hydrogen_bonds_accepted": 0, "angle_from_the_leaving_atom": 117}, {"atoms": "Si2–F4", "group": "F", "length_ang": 1.647, "bond_order": 0.57, "charge": -0.61, "hydrogen_bonds_accepted": 0, "angle_from_the_leaving_atom": 100}, {"atoms": "Si2–O7", "group": "OH₂", "length_ang": 2.35, "bond_order": 0.18, "charge": -0.74, "hydrogen_bonds_accepted": 0, "angle_from_the_leaving_atom": 82}]}, {"point": "intermediate 1", "what": "an adduct", "molecules": "Si₂H₇O₄F + H₂O", "free_energy_at_25_C_kJ_per_mol": {"ωB97M-V": 36.7, "PBE0-D3(BJ)": 39.1, "r²SCAN-D4": 33.0, "LC-ωPBE-D3(BJ)": 38.3, "CCSD(T)": 43.9, "ωB97M-V in C-PCM": 39.4}, "energy_without_thermal_terms_by_ωB97M-V_kJ_per_mol": -18.0, "centre": "Si2", "centre's_charge": 1.93, "centre's_neighbours": [{"atoms": "Si2–O5", "group": "O(Si), which leaves", "length_ang": 1.649, "bond_order": 0.68, "charge": -1.03, "hydrogen_bonds_accepted": 0}, {"atoms": "Si2–O1", "group": "OH", "length_ang": 1.659, "bond_order": 0.73, "charge": -0.92, "hydrogen_bonds_accepted": 0, "angle_from_the_leaving_atom": 120}, {"atoms": "Si2–O3", "group": "OH", "length_ang": 1.662, "bond_order": 0.72, "charge": -0.92, "hydrogen_bonds_accepted": 0, "angle_from_the_leaving_atom": 118}, {"atoms": "Si2–F4", "group": "F", "length_ang": 1.702, "bond_order": 0.51, "charge": -0.63, "hydrogen_bonds_accepted": 0, "angle_from_the_leaving_atom": 95}, {"atoms": "Si2–O7", "group": "OH₂", "length_ang": 1.924, "bond_order": 0.36, "charge": -0.7, "hydrogen_bonds_accepted": 0, "angle_from_the_leaving_atom": 85}], "imaginary_modes_counted_as_real_per_cm": ["60i"]}, {"point": "saddle 2", "what": "Between the two ends of its descents, H14 moves from O7 to O5 and H16 moves from O1 to O7.", "unstable_mode_per_cm": "191i", "that_mode_mostly_changes": ["O1–H16", "O5–H14", "O7–H16"], "free_energy_at_25_C_kJ_per_mol": {"ωB97M-V": 80.7, "PBE0-D3(BJ)": 78.6, "r²SCAN-D4": 69.3, "LC-ωPBE-D3(BJ)": 80.1, "CCSD(T)": 91.4, "ωB97M-V in C-PCM": 86.7}, "energy_without_thermal_terms_by_ωB97M-V_kJ_per_mol": 22.8, "centre": "Si2", "centre's_charge": 1.92, "centre's_neighbours": [{"atoms": "Si2–O5", "group": "O(Si), which leaves", "length_ang": 1.759, "bond_order": 0.52, "charge": -1.02, "hydrogen_bonds_accepted": 1}, {"atoms": "Si2–O1", "group": "OH", "length_ang": 1.72, "bond_order": 0.6, "charge": -0.81, "hydrogen_bonds_accepted": 1, "angle_from_the_leaving_atom": 88}, {"atoms": "Si2–O3", "group": "OH", "length_ang": 1.673, "bond_order": 0.7, "charge": -0.91, "hydrogen_bonds_accepted": 0, "angle_from_the_leaving_atom": 91}, {"atoms": "Si2–F4", "group": "F", "length_ang": 1.735, "bond_order": 0.49, "charge": -0.66, "hydrogen_bonds_accepted": 0, "angle_from_the_leaving_atom": 176}, {"atoms": "Si2–O8", "group": "OH", "length_ang": 1.672, "bond_order": 0.71, "charge": -0.92, "hydrogen_bonds_accepted": 0, "angle_from_the_leaving_atom": 91}], "other_changing_bonds": [{"atoms": "O1–H16", "length_ang": 1.346, "bond_order": 0.29}, {"atoms": "O5–H14", "length_ang": 1.683, "bond_order": 0.12}, {"atoms": "O7–H16", "length_ang": 1.103, "bond_order": 0.53}]}, {"point": "intermediate 2", "what": "an adduct", "molecules": "Si₂H₇O₄F + H₂O", "free_energy_at_25_C_kJ_per_mol": {"ωB97M-V": 52.7, "PBE0-D3(BJ)": 55.4, "r²SCAN-D4": 50.1, "LC-ωPBE-D3(BJ)": 53.9, "CCSD(T)": 60.8, "ωB97M-V in C-PCM": 54.3}, "energy_without_thermal_terms_by_ωB97M-V_kJ_per_mol": -1.8, "centre": "Si2", "centre's_charge": 1.93, "centre's_neighbours": [{"atoms": "Si2–O5", "group": "OH(Si), which leaves", "length_ang": 1.909, "bond_order": 0.36, "charge": -0.84, "hydrogen_bonds_accepted": 0}, {"atoms": "Si2–O1", "group": "OH", "length_ang": 1.663, "bond_order": 0.71, "charge": -0.92, "hydrogen_bonds_accepted": 0, "angle_from_the_leaving_atom": 86}, {"atoms": "Si2–O3", "group": "OH", "length_ang": 1.662, "bond_order": 0.7, "charge": -0.9, "hydrogen_bonds_accepted": 0, "angle_from_the_leaving_atom": 84}, {"atoms": "Si2–F4", "group": "F", "length_ang": 1.698, "bond_order": 0.52, "charge": -0.64, "hydrogen_bonds_accepted": 0, "angle_from_the_leaving_atom": 178}, {"atoms": "Si2–O8", "group": "OH", "length_ang": 1.663, "bond_order": 0.71, "charge": -0.92, "hydrogen_bonds_accepted": 0, "angle_from_the_leaving_atom": 86}], "imaginary_modes_counted_as_real_per_cm": ["112i"]}, {"point": "saddle 3", "what": "Between the two ends of its descents, Si2–O5 breaks.", "unstable_mode_per_cm": "52i", "that_mode_mostly_changes": ["Si2–O5"], "free_energy_at_25_C_kJ_per_mol": {"ωB97M-V": 50.4, "PBE0-D3(BJ)": 52.6, "r²SCAN-D4": 47.8, "LC-ωPBE-D3(BJ)": 52.7, "CCSD(T)": 57.7, "ωB97M-V in C-PCM": 52.8}, "energy_without_thermal_terms_by_ωB97M-V_kJ_per_mol": -1.4, "note": "By ωB97M-V, with the thermal terms, it lies under a neighbouring minimum, and so is no barrier from that side.", "centre": "Si2", "centre's_charge": 1.95, "centre's_neighbours": [{"atoms": "Si2–O5", "group": "OH(Si), which leaves", "length_ang": 2.142, "bond_order": 0.25, "charge": -0.86, "hydrogen_bonds_accepted": 0}, {"atoms": "Si2–O1", "group": "OH", "length_ang": 1.651, "bond_order": 0.71, "charge": -0.9, "hydrogen_bonds_accepted": 0, "angle_from_the_leaving_atom": 80}, {"atoms": "Si2–O3", "group": "OH", "length_ang": 1.648, "bond_order": 0.74, "charge": -0.91, "hydrogen_bonds_accepted": 0, "angle_from_the_leaving_atom": 86}, {"atoms": "Si2–F4", "group": "F", "length_ang": 1.653, "bond_order": 0.55, "charge": -0.63, "hydrogen_bonds_accepted": 0, "angle_from_the_leaving_atom": 179}, {"atoms": "Si2–O8", "group": "OH", "length_ang": 1.648, "bond_order": 0.74, "charge": -0.91, "hydrogen_bonds_accepted": 0, "angle_from_the_leaving_atom": 86}]}, {"point": "the products' complex", "molecules": "SiH₃O₃F + SiH₄O + H₂O", "free_energy_at_25_C_kJ_per_mol": {"ωB97M-V": 26.2, "PBE0-D3(BJ)": 20.8, "r²SCAN-D4": 19.4, "LC-ωPBE-D3(BJ)": 28.4, "CCSD(T)": 28.6, "ωB97M-V in C-PCM": 27.5}, "energy_without_thermal_terms_by_ωB97M-V_kJ_per_mol": -22.3, "centre": "Si2", "centre's_charge": 2.01, "centre's_neighbours": [{"atoms": "Si2–O5", "group": "OH(Si), which leaves", "length_ang": 3.661, "bond_order": 0, "charge": -0.89, "hydrogen_bonds_accepted": 1}, {"atoms": "Si2–O1", "group": "OH", "length_ang": 1.626, "bond_order": 0.76, "charge": -0.92, "hydrogen_bonds_accepted": 0}, {"atoms": "Si2–O3", "group": "OH", "length_ang": 1.619, "bond_order": 0.79, "charge": -0.94, "hydrogen_bonds_accepted": 0}, {"atoms": "Si2–F4", "group": "F", "length_ang": 1.614, "bond_order": 0.61, "charge": -0.6, "hydrogen_bonds_accepted": 0}, {"atoms": "Si2–O8", "group": "OH", "length_ang": 1.618, "bond_order": 0.79, "charge": -0.94, "hydrogen_bonds_accepted": 0}]}], "barrier": {"at_25_C_kJ_per_mol": {"ωB97M-V": 80.7, "PBE0-D3(BJ)": 78.6, "r²SCAN-D4": 69.3, "LC-ωPBE-D3(BJ)": 80.1, "CCSD(T)": 91.4, "ωB97M-V in C-PCM": 86.7}, "range_over_the_methods_kJ_per_mol": 22.1, "that_range_as_percent_of_ωB97M-V's_barrier": 27, "by_ωB97M-V_it_runs": "from the separate reactants to saddle 2", "its_parts_by_ωB97M-V_kJ_per_mol": {"energy_in_a_vacuum": 36.9, "the_continuum": -14.0, "zero_point_energy": 12.1, "thermal_enthalpy": -8.8, "minus_T_times_entropy": 54.6}, "the_same_rise_by_the_structures'_B3LYP-D4_kJ_per_mol": 85.6}, "rates": [{"celsius": 25, "barrier_by_ωB97M-V_kJ_per_mol": 80.7, "log10_of_the_rate_per_second_in_pure_water": {"ωB97M-V": -1.3, "PBE0-D3(BJ)": -1.0, "r²SCAN-D4": 0.7, "LC-ωPBE-D3(BJ)": -1.2, "CCSD(T)": -3.2, "ωB97M-V in C-PCM": -2.4}}, {"celsius": 80, "barrier_by_ωB97M-V_kJ_per_mol": 90.4, "log10_of_the_rate_per_second_in_pure_water": {"ωB97M-V": -0.5, "PBE0-D3(BJ)": -0.2, "r²SCAN-D4": 1.2, "LC-ωPBE-D3(BJ)": -0.4, "CCSD(T)": -2.1, "ωB97M-V in C-PCM": -1.4}}, {"celsius": 160, "barrier_by_ωB97M-V_kJ_per_mol": 104.6, "log10_of_the_rate_per_second_in_pure_water": {"ωB97M-V": 0.3, "PBE0-D3(BJ)": 0.6, "r²SCAN-D4": 1.7, "LC-ωPBE-D3(BJ)": 0.4, "CCSD(T)": -0.9, "ωB97M-V in C-PCM": -0.4}}], "net_reaction": {"about": "That bond's reaction with the neutral reagent, between separate molecules in the continuum with no explicit water, each at 1 mol/L but for water, which is pure. Against eight measured equilibria, ωB97M-V's net reactions are 28 kJ/mol (109%) too favourable for the four in which HF replaces a borate's OH, and 6 (47%) off on average for the rest.", "smiles": "O + O[Si](O)(F)O[SiH3] >> O[SiH3] + O[Si](O)(O)F", "free_energy_at_25_C_kJ_per_mol": {"ωB97M-V": 3.5, "PBE0-D3(BJ)": 3.8, "r²SCAN-D4": 2.5, "LC-ωPBE-D3(BJ)": 5.3, "CCSD(T)": 6.0, "ωB97M-V in C-PCM": 4.3}, "energy_without_thermal_terms_by_ωB97M-V_kJ_per_mol": 18.3}, "other_saddles_or_held_points": {"about": "These are the structures' own B3LYP-D4 energies, with no thermal terms, above the reactants' complex. None is on the paths above.", "list": [{"between": ["the products' complex", "intermediate 1"], "is_a_saddle": true, "energy_kJ_per_mol": 83.0, "changing_bonds_ang": ["O–H 1.63", "O–H 1.40", "O–H 1.08"]}, {"between": ["the reactants' complex", "intermediate 2"], "is_a_saddle": true, "energy_kJ_per_mol": 93.1, "changing_bonds_ang": ["O–H 1.23", "O–H 1.19", "O–H 1.92"]}]}, "starts_in_the_search": 13385, "doubts": ["Some of these results are doubtful; see the notes after them."], "series": ["Si–OSiH₃, with OH or F on the centre, in which what changes is the number of F groups on the centre", "Si(OH)₂F–OSiH₃ with each etchant"], "structures_ang": {"the separate cluster": ["O -0.941 -0.602 2.108", "Si -0.196 0.343 1.020", "O 1.367 0.497 1.417", "F -0.907 1.789 1.046", "O -0.298 -0.211 -0.478", "Si 0.208 -0.415 -2.037", "H -1.900 -0.738 2.070", "H 1.624 0.772 2.311", "H -0.472 0.583 -2.893", "H -0.159 -1.785 -2.459", "H 1.676 -0.231 -2.105"], "the reactants' complex": ["O 0.312 -1.160 0.306", "Si 0.777 0.105 -0.592", "O -0.236 1.365 -0.563", "F 0.922 -0.393 -2.124", "O 2.253 0.571 -0.153", "Si 3.308 1.128 0.985", "O -2.828 0.759 -0.581", "O -2.306 -1.856 0.222", "H -0.633 -1.459 0.289", "H -1.221 1.192 -0.601", "H 4.428 1.790 0.281", "H 3.812 -0.013 1.784", "H 2.621 2.097 1.873", "H -3.221 0.777 -1.467", "H -2.789 -0.193 -0.335", "H -2.688 -2.132 1.072", "H -2.513 -2.577 -0.395"], "saddle 1": ["O -0.952 -1.470 1.006", "Si -0.225 -0.078 1.485", "O 1.257 -0.182 2.182", "F -1.144 0.288 2.802", "O -0.520 1.233 0.576", "Si 0.009 2.174 -0.669", "O 1.143 -0.628 -0.346", "O -0.318 -1.702 -2.376", "H -1.728 -1.728 1.528", "H 1.275 -0.049 3.142", "H -0.789 3.422 -0.627", "H 1.445 2.503 -0.508", "H -0.214 1.498 -1.968", "H 1.821 -1.272 -0.091", "H 0.635 -1.052 -1.084", "H -0.507 -1.006 -3.026", "H -1.189 -1.950 -2.027"], "intermediate 1": ["O 1.310 -0.029 -2.232", "Si 0.301 -0.456 -0.985", "O 0.413 -1.961 -0.290", "F -0.988 -0.887 -2.010", "O -0.553 0.703 -0.179", "Si -2.110 1.233 -0.133", "O 1.772 0.060 0.142", "O 1.260 0.043 2.702", "H 0.930 -0.175 -3.110", "H -0.233 -2.598 -0.631", "H -2.504 1.836 -1.430", "H -3.039 0.122 0.192", "H -2.190 2.263 0.929", "H 2.602 -0.428 0.004", "H 1.579 0.046 1.135", "H 0.839 0.874 2.977", "H 0.611 -0.646 2.921"], "saddle 2": ["O 1.351 1.150 0.373", "Si 0.942 -0.313 -0.433", "O 0.455 -0.287 -2.033", "F 2.605 -0.434 -0.910", "O -0.719 -0.072 0.095", "Si -2.110 -0.679 -0.541", "O -0.467 1.836 1.787", "O 1.041 -1.750 0.417", "H 2.290 1.387 0.403", "H 1.174 -0.422 -2.667", "H -2.592 0.131 -1.689", "H -1.943 -2.085 -0.983", "H -3.141 -0.628 0.527", "H -0.918 1.063 1.322", "H -0.362 1.599 2.727", "H 0.490 1.684 1.259", "H 1.905 -2.179 0.346"], "intermediate 2": ["O 1.385 1.386 -0.386", "Si 1.149 -0.250 -0.566", "O 0.372 -0.839 -1.912", "F 2.707 -0.545 -1.175", "O -0.626 0.065 0.061", "Si -2.086 -0.360 -0.685", "O -0.775 1.248 2.327", "O 1.339 -1.223 0.769", "H 2.285 1.676 -0.596", "H 0.943 -1.184 -2.613", "H -2.248 0.377 -1.952", "H -2.148 -1.820 -0.884", "H -3.119 0.066 0.287", "H -0.678 0.531 0.973", "H -0.697 0.621 3.065", "H -0.027 1.859 2.438", "H 2.224 -1.608 0.849"], "saddle 3": ["O 0.764 -1.913 0.822", "Si 1.517 -0.607 0.149", "O 1.501 -0.440 -1.491", "F 3.073 -1.159 0.224", "O -0.516 0.064 0.076", "Si -1.868 -0.786 0.593", "O -0.800 2.436 -0.958", "O 1.789 0.724 1.082", "H 1.341 -2.647 1.081", "H 0.661 -0.174 -1.891", "H -2.010 -2.041 -0.174", "H -3.028 0.098 0.323", "H -1.777 -1.060 2.042", "H -0.653 0.981 -0.330", "H 0.066 2.876 -0.974", "H -1.073 2.394 -1.889", "H 1.015 1.254 1.315"], "the products' complex": ["O -3.516 -0.848 1.206", "Si -1.986 -0.350 0.976", "O -1.950 1.118 0.296", "F -1.429 -0.230 2.486", "O 1.233 -0.590 -0.752", "Si 2.720 -0.904 -0.079", "O 0.257 1.901 -1.095", "O -1.121 -1.467 0.187", "H -4.097 -0.967 0.439", "H -1.156 1.430 -0.208", "H 2.902 -0.136 1.178", "H 3.808 -0.549 -1.024", "H 2.740 -2.356 0.202", "H 0.089 2.185 -2.008", "H 0.761 2.626 -0.688", "H -0.231 -1.212 -0.176", "H 0.976 0.350 -0.940"]}, "notes_on_the_results": {"doubts": ["For intermediate 2: a further imaginary mode of 112i cm⁻¹ remained, though it was pushed along that mode and relaxed again."]}, "run_times": ["search by a learned potential (OrbMol-v2) plus a model of solvation, 2 runs (11 to 17 atoms): 97 to 1,316 s each on 16 vCPUs (AMD EPYC).", "convergence of saddles, with the descents to their ends, by B3LYP-D4 in C-PCM water, in PySCF, 5 runs (17 atoms): 241 to 379 s each on 8 vCPUs (AMD EPYC, Intel Xeon).", "relaxation of the lowest candidates by B3LYP-D4 in C-PCM water, in PySCF, 6 runs (17 atoms): 93 to 344 s each on 8 vCPUs (AMD EPYC).", "vibrations by B3LYP-D4 in C-PCM water, in PySCF, 7 runs (17 atoms): 157 to 238 s each on 16 vCPUs (AMD EPYC, Intel Xeon).", "def2-TZVPD single points in PySCF, in four functionals in SMD water, and in ωB97M-V also in C-PCM and a vacuum, 14 runs (3 to 17 atoms): 18 to 392 s each on 4 vCPUs (AMD EPYC, Intel Xeon).", "relaxation of the lowest candidates by B3LYP-D4 in C-PCM water, in PySCF, 5 runs (3 to 11 atoms): 16 to 236 s each on 4 vCPUs (AMD EPYC).", "vibrations by B3LYP-D4 in C-PCM water, in PySCF, 5 runs (3 to 11 atoms): 7 to 245 s each on 4 vCPUs (AMD EPYC).", "search by a learned potential (OrbMol-v2) plus a model of solvation, 4 runs (3 to 8 atoms): 10 to 142 s each on 4 vCPUs (AMD EPYC)."]}